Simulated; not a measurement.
{"material": "amorphous SiO₂/largely crystalline HfO₂ with an oxide layer of 75% In and 25% Ho", "family": "dipole layers between amorphous silica and largely crystalline hafnia", "design": {"dopant": "Ho", "codopant": "In", "share": 75}, "added_cations_1e14_per_cm2": {"Ho": 1.81, "In": 5.44}, "method": "Learned potentials made this structure. NEP89 quenched the two films, and PET-MAD relaxed them, and then, with every mass set to 25 u, melted the middle of the stack at 5000 K, held it at 3200 K for 4.5 ps, cooled it to 1400 K in 9 ps and then to 100 K, and relaxed it. r²SCAN in our DFT code at 500 eV (PAW, Γ point, dipole correction) then relaxed it for up to 12 steps, towards 0.12 eV/Å. Atoms tagged 0 stayed where the potentials put them, and those tagged 2 moved as one body. The undoped stacks' and crystalline oxides' values were calculated beforehand in our DFT code, with the same PAW files. A threshold shift is the vacuum step of a blank, which is the same stack with a layer of HfO₂, less this stack's. The learned potential is poor for open 4f shells, so it melted Y in place of Ho, and only the DFT relaxation tells the two apart. There Ho is trivalent, with its 4f electrons held in the core, so their levels are left out of the gap.", "check_against_measurements": "This method missed its check: for six elements, differences between mean shifts were 0.32 V off, where 0.25 was allowed and predicting no change gives 0.44. That supports a large change's direction, and not its size. The other quantities are unchecked. No measured shift was compared for Ho. No measured shift was compared for In.", "limits": "There is no silicon channel, gate metal or fixed charge, and the layer was put at the interface by hand. The potentials have no explicit long-range electrostatics. PET-MAD's energies favour large dipoles more than r²SCAN's do, so it probably exaggerates differences between layers. The slab's free faces can set its gap. The melt's height is fixed by an assumed volume for each oxide, which the added thickness mostly repeats.", "note": "This is one small glass. Its step scatters from glass to glass by 0.6 to 1.2 V, depending on the layer, so only the mean of many is a prediction. A state's shares are as our DFT code divides it among the atoms, and another division would give other shares.", "caution": "Some of these results are doubtful; see the notes after them.", "zero_of_the_shifts": "The blank only adds HfO₂ to HfO₂, which should shift nothing, yet its vacuum step lies 0.26 ± 0.05 V from that of the stack with no layer, for an unknown cause. So the zero of these shifts is unsure by about that much, and those from the blank were mostly more negative than the measured ones. This layer's mean shift is negative from the blank and positive from the stack with no layer, so the calculation doesn't show which way it moves a threshold.", "threshold_shift_of_all_cells_V": {"mean": -0.193, "standard_error": 0.067, "cells": 126, "mean_from_the_stack_with_no_layer": 0.059}, "r2SCAN": {"vacuum_step_hafnia_less_silica_eV": -1.246, "slab_gap_eV": 3.549, "highest_filled_state_shares": {"O": 0.95, "Si": 0.0, "Hf": 0.04, "Ho": 0.0, "In": 0.01}, "lowest_empty_state_shares": {"O": 0.56, "Si": 0.06, "Hf": 0.03, "Ho": 0.02, "In": 0.33}, "threshold_shift_V": -0.278, "largest_force_left_eV_per_angstrom": 0.043, "dopants": {"Ho": {"effective_coordination_number": 5.55, "oxygen_bond_angstrom": 2.263, "share_of_its_oxygens_on_Si": 0.5, "share_of_its_oxygens_on_Hf": 0.5}, "In": {"effective_coordination_number": 5.01, "oxygen_bond_angstrom": 2.127, "share_of_its_oxygens_on_Si": 0.59, "share_of_its_oxygens_on_Hf": 0.41}}, "Si_O_Si_bridges": 41, "oxygens_on_one_Si": 14, "O_O_bonds": 0}, "structure_from_the_learned_potentials": {"cell_angstrom": [10.5, 10.5, 29.0], "elements": "O Si Si O O O Si O O O O Si O Si Si O Si Si O O O Si Si O O O O O O O O O Si O O O Si Si O O O Si O O O O Si O Si O Si O O O O Si O O Si Si O O Si Si O O Si O Si O O O Hf O O Hf O O Hf O O O Hf Hf Hf O O Hf O O Hf O O Hf O O O Hf O O O O O O Hf Hf O O O O O O O O O O O Hf Hf O O O O O O Hf Hf O O Hf O O Hf Hf Hf O O O O Hf O Hf Hf Hf O O O Ho In Ho O In O In O In O In In O O O O O", "tags": "11011110011110101111101110110111100101000000001100000110011111001001000012212211222112212211122211111112211121121222122111212212221122222111122111111111111111111111", "positions_angstrom": [[1.338, 2.28, 9.435], [1.699, 8.4, 9.476], [0.545, 3.571, 8.799], [3.814, 4.338, 15.188], [10.209, 4.3, 9.989], [8.083, 4.934, 14.129], [5.769, 1.673, 12.392], [4.433, 6.752, 5.212], [5.133, 9.379, 5.708], [9.841, 0.77, 10.309], [4.832, 5.422, 9.448], [8.757, 5.001, 10.249], [10.099, 0.486, 13.864], [8.955, 9.348, 6.848], [3.837, 7.854, 14.994], [5.259, 4.156, 5.268], [1.116, 0.328, 13.226], [6.918, 7.715, 14.779], [1.69, 9.362, 13.215], [5.586, 1.284, 10.748], [6.132, 3.52, 14.931], [8.358, 6.497, 8.102], [0.986, 0.901, 10.287], [7.08, 2.719, 12.613], [4.516, 2.585, 13.08], [4.256, 7.725, 7.649], [8.882, 6.489, 9.603], [8.583, 5.277, 11.79], [6.817, 6.023, 8.026], [5.936, 0.48, 13.435], [5.344, 7.965, 14.362], [7.674, 7.326, 13.394], [6.268, 0.669, 9.33], [9.848, 2.943, 7.825], [9.446, 10.3, 8.062], [2.689, 7.021, 14.171], [4.066, 5.213, 5.646], [4.521, 2.944, 14.677], [5.896, 3.523, 7.678], [5.955, 1.586, 5.753], [10.474, 4.151, 5.535], [6.244, 3.152, 6.132], [1.408, 8.662, 7.885], [2.59, 8.597, 5.645], [10.284, 9.016, 5.923], [8.441, 7.936, 7.422], [7.525, 3.37, 14.03], [4.273, 1.816, 15.802], [6.064, 0.06, 6.366], [7.864, 3.404, 5.946], [1.165, 8.214, 6.352], [2.559, 4.74, 5.198], [1.379, 4.453, 7.701], [7.56, 1.621, 8.878], [1.31, 1.18, 11.853], [1.242, 4.994, 6.15], [0.971, 6.608, 6.181], [2.745, 7.043, 9.412], [8.688, 6.098, 13.136], [8.639, 0.433, 9.296], [7.353, 9.977, 9.793], [7.368, 4.285, 9.755], [9.262, 3.897, 6.61], [3.867, 6.323, 8.439], [1.823, 10.057, 9.85], [5.434, 0.229, 7.866], [4.122, 8.143, 6.051], [0.784, 7.852, 10.689], [6.134, 4.733, 8.739], [9.126, 5.378, 7.252], [7.634, 10.082, 6.209], [3.843, 5.244, 7.245], [3.823, 2.179, 18.376], [5.551, 7.648, 21.985], [5.55, 10.371, 21.792], [0.266, 2.196, 18.437], [9.05, 7.647, 21.984], [7.302, 5.161, 23.746], [0.101, 7.741, 18.012], [7.305, 6.233, 20.16], [9.053, 10.371, 21.792], [0.3, 2.72, 23.796], [9.05, 3.868, 23.373], [9.092, 4.875, 19.633], [7.268, 2.05, 18.263], [3.8, 5.162, 23.747], [9.049, 2.397, 21.984], [3.81, 7.397, 18.485], [3.8, 7.97, 23.798], [7.3, 2.72, 23.802], [8.963, 10.026, 19.745], [2.363, 0.633, 18.031], [7.351, 3.671, 19.724], [9.052, 9.117, 23.375], [0.301, 7.97, 23.798], [0.301, 10.412, 23.749], [8.765, 8.752, 18.053], [2.051, 4.771, 19.635], [7.032, 6.538, 15.946], [0.209, 9.188, 16.445], [5.524, 8.632, 18.076], [7.217, 8.911, 20.015], [0.474, 1.005, 20.098], [0.3, 5.162, 23.747], [2.051, 3.867, 23.373], [7.209, 7.5, 18.527], [3.801, 6.217, 20.163], [0.238, 1.401, 16.521], [7.3, 10.41, 23.749], [3.794, 1.002, 20.113], [3.872, 3.64, 19.842], [9.052, 5.121, 21.789], [10.179, 6.478, 13.536], [2.051, 10.37, 21.792], [5.551, 5.122, 21.79], [5.551, 2.397, 21.986], [7.18, 0.979, 20.085], [5.551, 3.868, 23.373], [7.3, 6.533, 22.273], [2.079, 8.405, 18.181], [0.664, 4.256, 15.223], [0.211, 9.003, 19.765], [2.051, 2.396, 21.984], [5.466, 0.883, 18.141], [3.801, 2.721, 23.799], [3.8, 1.281, 22.274], [5.608, 4.711, 19.738], [7.301, 7.969, 23.8], [2.05, 5.121, 21.79], [2.051, 9.117, 23.374], [0.25, 3.706, 19.878], [4.011, 6.868, 16.298], [0.3, 6.532, 22.272], [5.552, 9.118, 23.375], [0.299, 1.282, 22.273], [2.05, 7.648, 21.982], [3.8, 10.411, 23.75], [1.991, 1.171, 14.355], [2.039, 3.204, 18.126], [2.044, 9.969, 19.692], [3.8, 8.919, 19.962], [7.3, 1.282, 22.275], [3.8, 6.533, 22.272], [5.489, 10.064, 19.695], [0.402, 6.442, 16.54], [8.834, 6.193, 18.081], [8.702, 2.757, 14.901], [9.313, 5.021, 16.158], [1.174, 7.526, 12.668], [5.66, 0.036, 15.546], [9.04, 0.973, 18.408], [9.096, 10.436, 15.993], [2.604, 5.731, 17.984], [1.858, 10.407, 16.114], [7.395, 1.069, 16.455], [0.246, 2.39, 14.695], [5.607, 6.075, 18.248], [5.436, 5.145, 16.365], [2.148, 5.535, 15.863], [5.549, 3.474, 17.841], [0.354, 6.235, 19.881], [9.141, 3.522, 17.855], [3.582, 9.356, 15.548], [7.466, 9.092, 15.392]]}, "structure_after_r2SCAN": {"cell_angstrom": [10.5, 10.5, 29.0], "elements": "O Si Si O O O Si O O O O Si O Si Si O Si Si O O O Si Si O O O O O O O O O Si O O O Si Si O O O Si O O O O Si O Si O Si O O O O Si O O Si Si O O Si Si O O Si O Si O O O Hf O O Hf O O Hf O O O Hf Hf Hf O O Hf O O Hf O O Hf O O O Hf O O O O O O Hf Hf O O O O O O O O O O O Hf Hf O O O O O O Hf Hf O O Hf O O Hf Hf Hf O O O O Hf O Hf Hf Hf O O O Ho In Ho O In O In O In O In In O O O O O", "tags": "11011110011110101111101110110111100101000000001100000110011111001001000012212211222112212211122211111112211121121222122111212212221122222111122111111111111111111111", "positions_angstrom": [[1.349, 2.265, 9.38], [1.674, 8.371, 9.464], [0.545, 3.571, 8.799], [3.887, 4.192, 14.985], [10.231, 4.29, 9.98], [7.998, 4.836, 14.052], [5.746, 1.544, 12.292], [4.433, 6.752, 5.212], [5.133, 9.379, 5.708], [9.854, 0.764, 10.301], [4.833, 5.426, 9.447], [8.756, 4.943, 10.211], [10.233, 0.249, 13.664], [8.955, 9.348, 6.848], [3.863, 7.726, 14.761], [5.259, 4.156, 5.268], [1.261, 0.171, 13.038], [6.907, 7.644, 14.538], [1.883, 9.234, 12.874], [5.528, 1.16, 10.673], [6.179, 3.3, 14.776], [8.358, 6.497, 8.102], [1.002, 0.887, 10.226], [7.056, 2.598, 12.432], [4.492, 2.456, 12.934], [4.256, 7.725, 7.649], [8.848, 6.453, 9.619], [8.652, 5.069, 11.772], [6.817, 6.023, 8.026], [5.918, 0.39, 13.373], [5.345, 7.852, 14.091], [7.631, 7.203, 13.154], [6.274, 0.609, 9.301], [9.848, 2.943, 7.825], [9.446, 10.3, 8.062], [2.69, 6.892, 13.969], [4.066, 5.213, 5.646], [4.552, 2.772, 14.532], [5.896, 3.523, 7.678], [5.955, 1.586, 5.753], [10.474, 4.151, 5.535], [6.244, 3.152, 6.132], [1.408, 8.662, 7.885], [2.59, 8.597, 5.645], [10.284, 9.016, 5.923], [8.441, 7.936, 7.422], [7.552, 3.229, 13.838], [4.282, 1.681, 15.689], [6.064, 0.06, 6.366], [7.864, 3.404, 5.946], [1.165, 8.214, 6.352], [2.559, 4.74, 5.198], [1.379, 4.453, 7.701], [7.556, 1.593, 8.893], [1.377, 1.189, 11.771], [1.242, 4.994, 6.15], [0.971, 6.608, 6.181], [2.744, 7.037, 9.413], [8.662, 5.98, 13.056], [8.643, 0.414, 9.304], [7.372, 9.93, 9.762], [7.359, 4.251, 9.734], [9.262, 3.897, 6.61], [3.867, 6.323, 8.439], [1.814, 10.019, 9.84], [5.434, 0.229, 7.866], [4.122, 8.143, 6.051], [0.687, 7.792, 10.6], [6.134, 4.733, 8.739], [9.126, 5.378, 7.252], [7.634, 10.082, 6.209], [3.843, 5.244, 7.245], [3.902, 1.994, 18.071], [5.64, 7.412, 21.694], [5.639, 10.135, 21.5], [0.349, 1.996, 18.176], [9.14, 7.412, 21.692], [7.392, 4.926, 23.455], [0.154, 7.557, 17.737], [7.39, 6.023, 19.857], [9.142, 10.135, 21.5], [0.389, 2.485, 23.505], [9.14, 3.633, 23.082], [9.174, 4.683, 19.344], [7.357, 1.878, 18.003], [3.889, 4.926, 23.455], [9.138, 2.161, 21.692], [3.879, 7.21, 18.209], [3.889, 7.734, 23.507], [7.389, 2.484, 23.51], [9.011, 9.813, 19.454], [2.413, 0.455, 17.781], [7.444, 3.465, 19.459], [9.141, 8.882, 23.084], [0.39, 7.734, 23.506], [0.39, 10.176, 23.457], [8.82, 8.568, 17.756], [2.139, 4.556, 19.355], [7.031, 6.528, 15.754], [0.247, 8.998, 16.165], [5.588, 8.464, 17.763], [7.275, 8.694, 19.717], [0.575, 0.796, 19.823], [0.389, 4.926, 23.455], [2.14, 3.632, 23.081], [7.275, 7.302, 18.208], [3.89, 6.003, 19.88], [0.29, 1.247, 16.246], [7.39, 10.175, 23.457], [3.894, 0.786, 19.815], [3.957, 3.429, 19.553], [9.141, 4.886, 21.497], [10.122, 6.418, 13.515], [2.14, 10.135, 21.5], [5.64, 4.886, 21.499], [5.64, 2.161, 21.694], [7.253, 0.759, 19.796], [5.64, 3.632, 23.082], [7.389, 6.297, 21.981], [2.139, 8.215, 17.898], [0.753, 4.107, 14.914], [0.268, 8.804, 19.476], [2.14, 2.16, 21.692], [5.558, 0.677, 17.828], [3.89, 2.485, 23.508], [3.889, 1.046, 21.983], [5.69, 4.509, 19.456], [7.39, 7.734, 23.509], [2.139, 4.886, 21.498], [2.14, 8.882, 23.082], [0.327, 3.499, 19.601], [4.08, 6.717, 16.038], [0.389, 6.296, 21.981], [5.641, 8.882, 23.084], [0.388, 1.046, 21.982], [2.139, 7.412, 21.69], [3.89, 10.176, 23.458], [2.11, 0.994, 14.188], [2.116, 3.016, 17.842], [2.114, 9.758, 19.417], [3.877, 8.706, 19.678], [7.389, 1.046, 21.983], [3.889, 6.297, 21.981], [5.557, 9.86, 19.402], [0.491, 6.232, 16.31], [8.905, 6.0, 17.78], [8.823, 2.632, 14.567], [9.431, 4.82, 15.901], [1.135, 7.41, 12.562], [5.699, -0.104, 15.481], [9.123, 0.789, 18.15], [9.164, 10.293, 15.681], [2.704, 5.531, 17.717], [1.895, 10.219, 15.9], [7.496, 0.968, 16.173], [0.357, 2.23, 14.419], [5.67, 5.889, 17.979], [5.534, 5.012, 16.094], [2.231, 5.367, 15.621], [5.653, 3.297, 17.591], [0.43, 6.027, 19.601], [9.232, 3.347, 17.574], [3.631, 9.212, 15.353], [7.483, 9.022, 15.112]]}, "notes_on_the_results": {"known_limit": "Where our DFT code holds a lanthanide's 4f shell in the core, it uses pslibrary's PAW files with an added f projector. That projector was set by agreement with VASP, so a repeat in VASP isn't wholly independent. "}, "run_times": ["melt and quench of 2 cells with the learned potential PET-MAD, 64 runs (164 atoms): 1,989 to 6,169 s each on 4 vCPUs (AMD EPYC, Intel Xeon).", "r²SCAN relaxation in our DFT code, 128 runs (164 atoms): 141 to 1,187 s each on 16 vCPUs (AMD EPYC, Intel Xeon).", "HSE06 single point in our DFT code, 4 runs (164 atoms): 423 to 1,317 s each on 16 vCPUs (AMD EPYC, Intel Xeon)."]}